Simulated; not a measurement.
{"formula": "TeSe2", "space_group": "C2", "property": "vacancy", "of": {"defect": "Te vacancy", "ends_as": "Se on Te's site beside a vacancy of Se", "charge": 0}, "method": {"name": "r²SCAN+rVV10 supercell, relaxed in a fixed cell", "program": "dft", "known_error": "In 25 pure metals the vacancy's energy was 0.3 eV from the measured one on average and up to 1.1 eV off, and five vacancies other than O's in compounds with a gap were 0.2 to 1.1 eV too low; no alloy or metallic compound was checked, and of magnetic compounds only two oxides, whose O vacancies were 0.3 and 0.9 eV too high."}, "notes": ["It is in a supercell of 60 atoms that repeats every 12.5 Å.", "In the compound the chemical potential of Te is at most its element's, and wherever it is lower, the vacancy costs less by as much.", "Only the neutral defect was calculated, though in a crystal with a gap a charged one may cost less.", "The values leave out spin–orbit coupling.", "The remaining notes are on the crystal's structure and ground state.", "Without spin–orbit coupling, a narrow gap in r²SCAN+rVV10 of a compound of Sb, Te, Hg or Tl can be too wide as well as too narrow."], "caution": "Some of these results are doubtful; see the notes after them.", "values": {"formation_energy_with_its_atom_put_in_its_element_eV": 1.4, "element_as": "trigonal Te (space group P3_121)", "change_of_net_moment_muB": 0.0}, "structure": {"cell": {"a": 7.6, "b": 4.257, "c": 5.345, "beta": 91.11}, "sites": [["Te", "2a", 0, 0, 0], ["Se", "4c", 0.1157, 0.6172, 0.6599]], "relaxed_in": "r²SCAN+rVV10", "starting_structure": "a calculated one from the Materials Project"}, "ground_state": {"method": "r²SCAN+rVV10", "program": "dft", "energy_above_hull_meV_per_atom": 0, "magnetic_order": "none"}, "notes_on_the_results": {"notes": ["With no atom moved, it would take 1.77 eV in a run without spin, and perhaps far less with spin.", "Relaxing moves the nearest atoms: 2 Se by 0.10 to 2.16 Å inwards. One Se atom moves into the empty site and leaves its own, so the defect is an antisite beside a vacancy of Se. The distances that shorten by 0.4 Å or more, to under 3.6 Å, are 1 Se–Se from 4.07 to 2.31 Å, 1 Se–Te from 3.45 to 2.70 Å, 1 Se–Se from 4.65 to 3.13 Å and 1 Se–Se from 4.36 to 3.47 Å.", "The crystal's gap in r²SCAN+rVV10 is 0.76 eV, and the vacancy leaves no level deep in it, and no free electrons or holes. Its empty levels lie down to about 0.1 eV under the conduction band.", "A learned potential (PET-OMat) gave DFT its first guess, and found no other low minimum by pushing the atoms around this vacancy. Seven further starting structures for DFT had a new bond or two between the vacancy's anions, or one anion moved into the empty site. One of the second kind gave the lowest form. Also relaxed: the same site from a starting structure with an anion in the empty site, 0.03 eV higher (its largest move is Se's 3.45 Å and its shortest new contact is Se–Se at 2.38 Å); the same site from its first guess, 0.06 eV higher (its largest move is Se's 0.25 Å)."]}, "run_times": {"this_property": ["The learned potential PET-OMat, relaxations of a supercell with a vacancy (59 atoms, 1 defect position): 39 s on 16 vCPUs (Intel Xeon).", "r²SCAN+rVV10 relaxation in a fixed cell, 4 runs (5 k-points): from 38 s (60 atoms, 9 steps) to 85 s (59 atoms, 11 steps) on 16 vCPUs, summing to 4.0 min.", "r²SCAN+rVV10 relaxation in a fixed cell, 4 runs (59 atoms, 5 k-points): from 3.8 min (8 steps) to 9.3 min (12 steps) on 4 vCPUs, summing to 21 min.", "r²SCAN+rVV10 relaxation in a fixed cell (59 atoms, 5 k-points, 15 steps): 8 s on one H100 GPU.", "r²SCAN+rVV10 single point, 3 runs (59 atoms): from 53 s (12 k-points) to 77 s (5 k-points, spin-polarised) on 16 vCPUs (Intel Xeon), summing to 3.4 min.", "r²SCAN+rVV10 single point, 19 runs: from 4 s (3 atoms, 100 k-points) to 64 min (59 atoms, 5 k-points, spin-polarised) on 4 vCPUs, summing to 2.7 h.", "Together these used 14 vCPU-hours and 8 s of an H100.", "Its runs, timed or not, include those on the perfect crystal, but not any shared ones behind its element's energy."]}}